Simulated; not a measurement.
{"formula": "ScZrCo", "space_group": "Cm", "property": "relaxed structure and formation energy", "method": {"name": "r²SCAN", "program": "dft", "known_error": "On magnetic metals in our tests, it missed measured formation enthalpies by 0.08 eV per atom and volumes by 2% on average. Its competing phases and elements may have used any of our builds. Put on one zero, their energies agreed within 0.13 meV per atom in nine of ten, but about one magnetic run in fifty ended in another state."}, "notes": ["The hull is built from a list of measured and predicted phases of these elements, in the same method. Most of those were relaxed by a learned potential and then loosely by DFT, which in a few left the potential's cell as it was.", "In our tests the cohesive energies of 22 transition metals missed by 0.4 eV per atom on average, and a compound carries its elements' errors in proportion.", "The states at the Fermi level are averaged over about 0.1 eV.", "A label such as Sc1 counts that element's sites, in the structure's order.", "The formation energy is relative to hcp Sc (ferromagnetic in r²SCAN, unlike the real metal; the moments lower that metal by about 40 meV per Sc atom), ω-Zr (lower in r²SCAN than its usual form) and ferromagnetic fcc Co (lower in r²SCAN than its usual form).", "r²SCAN puts the magnetic metals Cr, Fe and Co too low in energy beside many of their compounds, so one that has been made can seem unstable, most of all where that element is among its competing phases. In our tests, the formation energies of CoSb, Co₂P, Zr₂Co, HfCo₂, FeGe, FeSi and Cr₃Si lay about 0.1 to 0.2 eV per atom above measured ones, but those of Pt's alloys with Cr or Fe (CrPt₃, FePt, FePt₃ and Fe₃Pt) lay about as far below.", "r²SCAN can give a metal moments that are too large, or that the real one lacks, and can choose the wrong order."], "values": {"formation_energy_eV_per_atom": -0.113, "energy_above_hull_meV_per_atom": 120, "cohesive_energy_eV_per_atom": 4.93, "band_gap_eV": 0.0, "states_at_fermi_level_per_eV_per_atom": 0.86, "unenhanced_sommerfeld_coefficient_mJ_per_K2_per_mol_of_atoms": 2.03, "density_g_per_cm3": 5.64, "volume_Å3_per_atom": 19.16, "magnetic_order": "ferrimagnetic", "kind_of_order_is_decided_in_this_method": true, "net_moment_μB_per_formula_unit": 0.01, "dimensions_of_bonding": 3, "is_polar": true, "nearest_neighbours_Å": {"Sc–Co": 2.59, "Zr–Co": 2.62}, "neighbours": {"Sc1": "4 Co (2 at 2.65 and 2 at 2.70 Å), 5 Zr at 3.11 to 3.32 Å and 4 Sc (2 at 3.25 and 2 at 3.38 Å)", "Sc2": "3 Co (2 at 2.59 and 1 at 2.63 Å), 7 Zr at 3.18 to 3.70 Å and 4 Sc (2 at 3.25 and 2 at 3.38 Å)", "Zr1": "4 Co (2 at 2.62 and 2 at 2.65 Å), 5 Sc (1 at 3.11, 2 at 3.18 and 2 at 3.34 Å) and 4 Zr (2 at 3.25 and 2 at 3.28 Å)", "Zr2": "3 Co (2 at 2.64 and 1 at 2.67 Å), 4 Zr (2 at 3.25 and 2 at 3.28 Å) and 7 Sc at 3.26 to 3.70 Å", "Co1": "3 Sc (1 at 2.63 and 2 at 2.65 Å) and 4 Zr (2 at 2.64 and 2 at 2.65 Å)", "Co2": "4 Sc (2 at 2.59 and 2 at 2.70 Å) and 3 Zr (2 at 2.62 and 1 at 2.67 Å)"}, "shortest_distances_of_other_pairs_Å": {"Co–Co": 3.25}, "lowest_mixture_of_other_formulas": [{"formula": "ScZrCo2", "space_group": "Fm-3m", "share_of_atoms": 0.667, "formation_energy_eV_per_atom": -0.344, "structure_is_from": "the Materials Project"}, {"formula": "ScZr8", "space_group": "P6/mmm", "share_of_atoms": 0.188, "formation_energy_eV_per_atom": -0.02, "structure_is_by_analogy": true}, {"formula": "Sc", "share_of_atoms": 0.146}], "energy_above_that_mixture_meV_per_atom": 120}, "structure": {"cell": {"a": 11.411, "b": 3.252, "c": 6.195, "beta": 90.73}, "sites": [["Sc", "2a", 0, 0, 0], ["Sc", "2a", 0.3099, 0, 0.6692], ["Zr", "2a", 0.0468, 0, 0.4954], ["Zr", "2a", 0.728, 0, 0.1824], ["Co", "2a", 0.4024, 0, 0.2826], ["Co", "2a", 0.6438, 0, 0.7781]], "relaxed_in": "r²SCAN", "before_relaxation": {"source": "a calculated one from the Alexandria database", "space_group": "Cm", "cell": {"a": 11.159, "b": 3.316, "c": 6.145, "beta": 90.89}, "sites": [["Sc", "2a", 0, 0, 0], ["Sc", "2a", 0.3068, 0, 0.6821], ["Zr", "2a", 0.0411, 0, 0.497], ["Zr", "2a", 0.7254, 0, 0.1915], ["Co", "2a", 0.4012, 0, 0.2768], ["Co", "2a", 0.6409, 0, 0.7719]]}}, "notes_on_the_results": {"notes": ["DFT reaches this structure both by itself and after a learned potential has taken the relaxation's first steps. No distortion of lower symmetry was looked for, except any that an order of spins or orbitals brings, so the crystal may be unstable against one.", "Another structure of this formula, one from our own calculations in space group Pnma, lies 65 meV per atom below the crystal. That structure has a formation energy of −0.178 eV per atom and 18.4 Å³ per atom, and is listed with 12 atoms in its primitive cell. On its own mesh of k-points, that structure's gap is zero in r²SCAN."]}, "run_times": {"relaxation_and_ground_state": ["The learned potential PET-OMat, first guess at the structure, which DFT may not use (6 atoms): 12 s on 4 vCPUs (AMD EPYC).", "r²SCAN single point, 5 runs (6 atoms): from 21 s (384 k-points, light settings) to 2.6 min (80 k-points, spin-polarised) on 4 vCPUs (Intel Xeon), summing to 5.7 min.", "r²SCAN single point, 12 runs (spin-polarised): from 24 s (12 atoms, 192 k-points, light settings) to 11 min (24 atoms, 96 k-points, light settings) on 16 vCPUs (Intel Xeon), summing to 23 min.", "r²SCAN relaxation, 2 runs (6 atoms, spin-polarised): 23 s (144 k-points, 5 steps) and 2.1 min (384 k-points, 9 steps) on 16 vCPUs (Intel Xeon).", "r²SCAN single point with band energies (6 atoms, 750 k-points, bands at 501 k-points, spin-polarised): 62 s on 16 vCPUs (Intel Xeon).", "Together these used 7.6 vCPU-hours."]}}